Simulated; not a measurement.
{"formula": "Mg14NbGa", "space_group": "Amm2", "property": "magnetic ground state among collinear orders", "method": {"name": "r²SCAN", "program": "dft", "known_error": "On metals with no moment on V to Ni or in an f shell in our tests, it told rightly whether a magnet has a net moment or is an antiferromagnet in 4 of 7, gave moments to 7 of 18 that have no magnetic order, and made weak magnets' moments several times too large. Its competing phases and elements may have used any of our builds. Put on one zero, their energies agreed within 0.13 meV per atom in nine of ten, but about one magnetic run in fifty ended in another state."}, "notes": ["The moments are spins alone, and a site's is that within a sphere whose radius is about 0.4 of its atom's shortest bond.", "r²SCAN can give a metal moments that are too large, or that the real one lacks, and can choose the wrong order."], "caution": "Some of these results are doubtful; see the notes after them.", "structure": {"cell": {"a": 10.138, "b": 6.161, "c": 10.933}, "sites": [["Mg", "2a", 0, 0, 0.0004], ["Mg", "2a", 0, 0, 0.5], ["Mg", "4c", 0.2546, 0, 0.1626], ["Mg", "4c", 0.2521, 0, 0.6617], ["Mg", "4d", 0, 0.2507, 0.7513], ["Mg", "4e", 0.5, 0.2473, 0.7499], ["Mg", "8f", 0.259, 0.2475, 0.4167], ["Nb", "2b", 0.5, 0, 0.5021], ["Ga", "2b", 0.5, 0, 0.0001]], "relaxed_in": "r²SCAN", "starting_structure": "a calculated one from the Alexandria database"}, "values": {"magnetic_order": "antiferromagnetic", "kind_of_order_is_decided_in_this_method": true, "net_moment_μB_per_formula_unit": 0.0, "site_moments_μB": {"Nb": [1.43, -1.43]}, "list_of_orders": [{"order": "the ground state's order (spins opposed in all of the Nb–Nb pairs at 6.16 Å, half at 6.28 Å and all at 10.11 Å)", "energy_meV_per_magnetic_atom": -75}, {"order": "spins opposed in all of the Nb–Nb pairs at 6.16 Å, half at 6.28 Å and none at 10.11 Å", "energy_meV_per_magnetic_atom": -65}, {"order": "spins opposed in none of the Nb–Nb pairs at 6.16 Å, all at 6.28 Å and all at 10.11 Å", "energy_meV_per_magnetic_atom": -58}, {"order": "spins opposed in none of the Nb–Nb pairs at 6.16 Å, all at 6.28 Å and none at 10.11 Å", "energy_meV_per_magnetic_atom": -35}, {"order": "parallel spins (1.1 μB on Nb)", "energy_meV_per_magnetic_atom": 0}]}, "ground_state": {"method": "r²SCAN", "program": "dft", "energy_above_hull_meV_per_atom": 100}, "notes_on_the_results": {"notes": ["By their coarse meshes of k-points, the list's energies can be several meV off.", "Learned potentials relaxed some other structures of this formula and put them higher, and DFT didn't calculate them, so one may still be lower.", "Spins are opposed in all of the Nb–Nb pairs at 6.16 Å and in half at 6.27 Å. The spins form alternating (111) layers, 4.7 Å apart.", "This is the lowest state found from seven collinear starts. The list's distances and energies, per Nb, are from rougher runs with fewer k-points, on the structure relaxed from parallel spins. With the two compared states relaxed and with the full k-points, this state lies 77 meV per Nb below parallel spins. The list leaves out further states, from +33 up."]}}